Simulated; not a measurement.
{"series": "W on Zr's site in different crystals", "what_changes": "the host, in order of its band gap", "about": "These values are gathered from the members' own records, and the series may have further members that aren't given here. A pair of members is compared in the methods that have both. The methods disagree on it if two put it in opposite orders, each by more than any stated margin, and it's otherwise too close to tell if one is within that margin. Signs are counted likewise. A percentage is null where the mean size is within the margin. Agreement between methods doesn't show that they're right.", "quantities": [{"quantity": "the donor level, at which it stops being positive, in eV below the conduction-band bottom", "methods_and_checks": ["Each member is one guest atom in a supercell at one k-point, corrected for the cell's size, and usually by a larger cell in r²SCAN, which in narrow gaps has four. With VASP its structures were searched for in PBEsol and relaxed in r²SCAN, with rVV10 where that is named. The hybrids HSE06 and DD-RSH-CAM, in our DFT code, start mainly from those and from each other's, and r²SCAN's levels are set against HSE06's band edges, so the three aren't independent. Spin–orbit coupling is left out. Where an element has several sites, members may be on different ones. A value that isn't settled is left out, and the members' own records have further doubts. On 104 measured levels r²SCAN was 14% of the gap off on average, which passed our mark. It missed on 3d metals on a site and in Ge. On 105 measured levels HSE06 was 13% of the gap off on average, which passed our mark. It missed on 3d metals on a site, on interstitials and in Ge. On 98 measured levels DD-RSH-CAM was 16% of the gap off on average, which passed our mark. It missed on 3d metals on a site, on interstitials, in Ge, on single acceptors, on interstitial hydrogen and on 3d metals. The tests of the method as it's run here weren't blind: the calculation, and our rules for which values count, were refined after results on those cases had been seen, though nothing was fitted to them. In earlier blind tests against measurement, all three passed our mark on hydrogen and missed it on single donors, and r²SCAN passed it on 3d metals and missed it on single acceptors. A level in the gap is never negative, so the tally of signs says nothing here."], "members": [{"member": "Pb2ZrTiO6 (R3m)", "r²SCAN": 0.77, "HSE06": 0.63, "DD-RSH-CAM": 0.95}, {"member": "ZrO2 (P2_1/c)", "note": "It was also given starting structures that our other runs suggested, which other members may have lacked.", "r²SCAN": 1.75, "HSE06": 1.75, "DD-RSH-CAM": 2.3}, {"member": "HfZrO4 (Cmmm)", "r²SCAN": 1.75, "HSE06": 1.73, "DD-RSH-CAM": 2.34}, {"member": "HfZrO4 (P-1)", "r²SCAN": 1.98, "HSE06": 1.94, "DD-RSH-CAM": 2.51}, {"member": "ZrO2 (Pca2_1)", "r²SCAN": 2.09, "HSE06": 2.06, "DD-RSH-CAM": 2.56}, {"member": "HfZrO4 (P2_1)", "r²SCAN": 2.36, "HSE06": 2.3, "DD-RSH-CAM": 2.82}, {"member": "ZrO2 (P4_2/nmc)", "r²SCAN": 1.9, "HSE06": 1.8, "DD-RSH-CAM": 2.23}, {"member": "ZrSiO4 (I4_1/amd)", "r²SCAN": 2.46, "HSE06": 2.49, "DD-RSH-CAM": 3.34}], "agreement": {"margin": 0.05, "all methods": {"on_each_member's_sign": {"agree": 8, "disagree": 0}, "on_each_pair's_order": {"agree": 24, "disagree": 2, "too_close_to_tell": 2}}, "HSE06 against r²SCAN": {"on_each_member's_sign": {"agree": 8, "disagree": 0}, "on_each_pair's_order": {"agree": 26, "disagree": 0, "too_close_to_tell": 2}, "mean_difference": -0.045, "mean_absolute_difference_as_percent_of_the_mean_size": 2.8, "mean_absolute_difference_in_changes_between_members_as_percent_of_their_mean_size": 11.4}, "DD-RSH-CAM against r²SCAN": {"on_each_member's_sign": {"agree": 8, "disagree": 0}, "on_each_pair's_order": {"agree": 24, "disagree": 2, "too_close_to_tell": 2}, "mean_difference": 0.499, "mean_absolute_difference_as_percent_of_the_mean_size": 26.5, "mean_absolute_difference_in_changes_between_members_as_percent_of_their_mean_size": 40.9}}}, {"quantity": "the acceptor level, at which it turns negative, in eV above the valence-band top", "methods_and_checks": ["Each member is one guest atom in a supercell at one k-point, corrected for the cell's size, and usually by a larger cell in r²SCAN, which in narrow gaps has four. With VASP its structures were searched for in PBEsol and relaxed in r²SCAN, with rVV10 where that is named. The hybrids HSE06 and DD-RSH-CAM, in our DFT code, start mainly from those and from each other's, and r²SCAN's levels are set against HSE06's band edges, so the three aren't independent. Spin–orbit coupling is left out. Where an element has several sites, members may be on different ones. A value that isn't settled is left out, and the members' own records have further doubts. On 104 measured levels r²SCAN was 14% of the gap off on average, which passed our mark. It missed on 3d metals on a site and in Ge. On 105 measured levels HSE06 was 13% of the gap off on average, which passed our mark. It missed on 3d metals on a site, on interstitials and in Ge. On 98 measured levels DD-RSH-CAM was 16% of the gap off on average, which passed our mark. It missed on 3d metals on a site, on interstitials, in Ge, on single acceptors, on interstitial hydrogen and on 3d metals. The tests of the method as it's run here weren't blind: the calculation, and our rules for which values count, were refined after results on those cases had been seen, though nothing was fitted to them. In earlier blind tests against measurement, all three passed our mark on hydrogen and missed it on single donors, and r²SCAN passed it on 3d metals and missed it on single acceptors. A level in the gap is never negative, so the tally of signs says nothing here."], "members": [{"member": "Pb2ZrTiO6 (R3m)", "note": "None is counted, though there may be one, in each method."}, {"member": "ZrO2 (P2_1/c)", "note": "It was also given starting structures that our other runs suggested, which other members may have lacked.", "r²SCAN": 4.79, "HSE06": 4.81, "DD-RSH-CAM": 5.33}, {"member": "HfZrO4 (Cmmm)", "r²SCAN": 4.0, "HSE06": 4.16, "DD-RSH-CAM": 4.74}, {"member": "HfZrO4 (P-1)", "note": "It isn't settled in HSE06 and DD-RSH-CAM.", "r²SCAN": 5.0}, {"member": "ZrO2 (Pca2_1)", "r²SCAN": 4.66, "HSE06": 4.66, "DD-RSH-CAM": 5.13}, {"member": "HfZrO4 (P2_1)", "r²SCAN": 4.67, "HSE06": 4.74, "DD-RSH-CAM": 5.25}, {"member": "ZrO2 (P4_2/nmc)", "note": "It is (0/−4) in each method.", "r²SCAN": 4.99, "HSE06": 5.04, "DD-RSH-CAM": 5.69}, {"member": "ZrSiO4 (I4_1/amd)", "r²SCAN": 5.31, "HSE06": 5.3, "DD-RSH-CAM": 6.04}], "agreement": {"margin": 0.05, "all methods": {"on_each_member's_sign": {"agree": 6, "disagree": 0}, "on_each_pair's_order": {"agree": 14, "disagree": 0, "too_close_to_tell": 1}}, "HSE06 against r²SCAN": {"on_each_member's_sign": {"agree": 6, "disagree": 0}, "on_each_pair's_order": {"agree": 14, "disagree": 0, "too_close_to_tell": 1}, "mean_difference": 0.0483, "mean_absolute_difference_as_percent_of_the_mean_size": 1.1, "mean_absolute_difference_in_changes_between_members_as_percent_of_their_mean_size": 14.2}, "DD-RSH-CAM against r²SCAN": {"on_each_member's_sign": {"agree": 6, "disagree": 0}, "on_each_pair's_order": {"agree": 14, "disagree": 0, "too_close_to_tell": 1}, "mean_difference": 0.627, "mean_absolute_difference_as_percent_of_the_mean_size": 13.2, "mean_absolute_difference_in_changes_between_members_as_percent_of_their_mean_size": 26.6}}}, {"quantity": "formation energy from the elements at 0 K, with the Fermi level in mid-gap, in eV", "methods_and_checks": ["The guest comes from its element at 0 K, and any atom that it replaces returns to its own, so no compound limits their chemical potentials. The Fermi level is in the middle of HSE06's gap, and each method has its own lowest charge there. The elements have r²SCAN's structures and magnetic orders in each method, but for weak moments and moves worth under 0.05 eV, and any change that r²SCAN found in a larger supercell is added in each. Unless it's noted otherwise, the r²SCAN and rev-vdW-DF2 values are VASP's, shifted by our DFT code's difference from it on single points in r²SCAN. The HSE06 value comes from the same code and supercells as its levels, with no dispersion forces. The rev-vdW-DF2 value comes from single points in VASP on r²SCAN's structures and spins, at each charge within 0.5 eV of the lowest in r²SCAN. HSE06's and rev-vdW-DF2's formation energies haven't been checked against measurements."], "members": [{"member": "Pb2ZrTiO6 (R3m)", "note": "HSE06's value rests on elemental W and Zr, and a hybrid is poorly suited to a metal with partly filled d bands. The shift of VASP's values is 0.39 eV downwards.", "r²SCAN": 3.07, "HSE06": 3.3, "rev-vdW-DF2": 2.97}, {"member": "ZrO2 (P2_1/c)", "note": "The shift of VASP's values is 0.40 eV downwards. It was also given starting structures that our other runs suggested, which other members may have lacked.", "r²SCAN": 4.66, "rev-vdW-DF2": 4.5}, {"member": "HfZrO4 (Cmmm)", "note": "HSE06's value rests on elemental W and Zr, and a hybrid is poorly suited to a metal with partly filled d bands. The shift of VASP's values is 0.53 eV downwards.", "r²SCAN": 4.32, "HSE06": 4.65, "rev-vdW-DF2": 4.07}, {"member": "HfZrO4 (P-1)", "note": "The shift of VASP's values is 0.48 eV downwards.", "r²SCAN": 4.95, "rev-vdW-DF2": 4.71}, {"member": "ZrO2 (Pca2_1)", "note": "HSE06's value rests on elemental W and Zr, and a hybrid is poorly suited to a metal with partly filled d bands. The shift of VASP's values is 0.40 eV downwards.", "r²SCAN": 4.85, "HSE06": 5.08, "rev-vdW-DF2": 4.69}, {"member": "HfZrO4 (P2_1)", "note": "HSE06's value rests on elemental W and Zr, and a hybrid is poorly suited to a metal with partly filled d bands. The shift of VASP's values is 0.47 eV downwards.", "r²SCAN": 5.17, "HSE06": 5.37, "rev-vdW-DF2": 4.94}, {"member": "ZrO2 (P4_2/nmc)", "note": "HSE06's value rests on elemental W and Zr, and a hybrid is poorly suited to a metal with partly filled d bands. The shift of VASP's values is 0.46 eV downwards.", "r²SCAN": 4.41, "HSE06": 4.57, "rev-vdW-DF2": 4.34}, {"member": "ZrSiO4 (I4_1/amd)", "note": "HSE06's value rests on elemental W and Zr, and a hybrid is poorly suited to a metal with partly filled d bands. The shift of VASP's values is 0.30 eV downwards.", "r²SCAN": 6.51, "HSE06": 6.59, "rev-vdW-DF2": 6.21}], "agreement": {"margin": 0.1, "all methods": {"on_each_member's_sign": {"agree": 8, "disagree": 0}, "on_each_pair's_order": {"agree": 26, "disagree": 0, "too_close_to_tell": 2}}, "rev-vdW-DF2 against r²SCAN": {"on_each_member's_sign": {"agree": 8, "disagree": 0}, "on_each_pair's_order": {"agree": 26, "disagree": 0, "too_close_to_tell": 2}, "mean_difference": -0.189, "mean_absolute_difference_as_percent_of_the_mean_size": 4.0, "mean_absolute_difference_in_changes_between_members_as_percent_of_their_mean_size": 8.9}, "HSE06 against r²SCAN": {"on_each_member's_sign": {"agree": 6, "disagree": 0}, "on_each_pair's_order": {"agree": 14, "disagree": 0, "too_close_to_tell": 1}, "mean_difference": 0.205, "mean_absolute_difference_as_percent_of_the_mean_size": 4.3, "mean_absolute_difference_in_changes_between_members_as_percent_of_their_mean_size": 7.4}}}]}